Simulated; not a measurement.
{"formula": "FeGa2SnO6", "space_group": "P1", "property": "relaxed structure and formation energy", "method": {"name": "r²SCAN+U (U = 2.5 eV on Fe)", "program": "dft", "known_error": "On oxides and halides with a U in our tests, it missed measured formation enthalpies by 0.03 eV per atom and volumes by 1% on average. Its competing phases and elements may have used one too. Put on one zero, their energies agreed within 0.13 meV per atom in nine of ten, but about one magnetic run in fifty ended in another state."}, "notes": ["A learned potential took the relaxation's first steps, and DFT finished it. No distortion of lower symmetry was looked for, except any that an order of spins or orbitals brings, so the crystal may be unstable against one.", "The values with spin–orbit coupling rest on a further run, with no atom moved and the spins started along c. All the others leave it out.", "The hull is built from a list of measured and predicted phases of these elements, in the same method. Most of those were relaxed by a learned potential and then loosely by DFT, which in a few left the potential's cell as it was.", "The energies of the metals with a U, and of O₂, F₂ and Cl₂, each have a shift that is fitted to measured formation enthalpies.", "A label such as Ga1 counts that element's sites, in the structure's order.", "Our list of phases has no other structure of this formula, so none was compared.", "In our tests on oxides, the gap in r²SCAN with a U missed measured ones by 0.5 eV on average, and was about as often too wide as too narrow.", "r²SCAN+U can choose the wrong magnetic order, or give one to a crystal that really has none."], "caution": "Some of these results are doubtful; see the notes after them.", "values": {"formation_energy_eV_per_atom": -1.921, "energy_above_hull_meV_per_atom": 63, "band_gap_eV": 0.67, "gap_is_direct": false, "least_direct_gap_eV": 0.8, "density_g_per_cm3": 6.42, "volume_Å3_per_atom": 10.61, "magnetic_order": "ferromagnetic", "kind_of_order_is_decided_in_this_method": false, "net_moment_μB_per_formula_unit": 4.0, "formation_energy_with_spin_orbit_eV_per_atom": -1.918, "band_gap_with_spin_orbit_eV": 0.67, "dimensions_of_bonding": 3, "is_polar": true, "nearest_neighbours_Å": {"Ga–O": 1.91, "Fe–O": 2.02, "Sn–O": 2.03}, "neighbours": {"Fe": "6 O at 2.02 to 2.25 Å [FeO₆ octahedron, uneven bonds, angles 76 to 108°]", "Ga1 and Ga2": "6 O at 1.91 to 2.17 Å [GaO₆ octahedron, uneven bonds, angles 78 to 103°]", "Sn": "6 O at 2.03 to 2.11 Å [SnO₆ octahedron, angles 77 to 105°]", "O1, O2, O3, O5 and O6": "2 Ga at 1.91 to 2.15 Å, 1 Sn at 2.03 to 2.11 Å and 1 Fe at 2.11 to 2.25 Å", "O4": "2 Ga at 1.92 and 2.17 Å, 1 Fe at 2.02 Å and 1 Sn at 2.11 Å"}, "shortest_distances_of_other_pairs_Å": {"Ga–Sn": 2.89, "Fe–Ga": 2.97, "Fe–Sn": 3.67, "Ga–Ga": 3.71}, "lowest_mixture_of_other_formulas": [{"formula": "FeGa2O4", "space_group": "I4_1/amd", "share_of_atoms": 0.7, "formation_energy_eV_per_atom": -1.991, "structure_is_by_analogy": true}, {"formula": "SnO2", "space_group": "P4_2/mnm", "share_of_atoms": 0.3, "formation_energy_eV_per_atom": -1.968, "structure_is_from": "the Materials Project"}], "energy_above_that_mixture_meV_per_atom": 63}, "structure": {"cell": {"a": 5.134, "b": 5.171, "c": 5.454, "alpha": 117.47, "beta": 90.78, "gamma": 119.6}, "sites": [["Fe", "1a", 0, 0, 0], ["Ga", "1a", 0.2194, 0.4337, 0.6461], ["Ga", "1a", 0.7201, 0.4366, 0.1453], ["Sn", "1a", 0.5096, 0.0122, 0.5159], ["O", "1a", 0.1001, 0.5277, 0.3406], ["O", "1a", 0.3372, 0.2508, 0.8301], ["O", "1a", 0.4271, 0.24, 0.3302], ["O", "1a", 0.5888, 0.9072, 0.8305], ["O", "1a", 0.8188, 0.9097, 0.3389], ["O", "1a", 0.9246, 0.4998, 0.8301]], "relaxed_in": "r²SCAN+U (U = 2.5 eV on Fe)", "before_relaxation": {"source": "a calculated one from the Alexandria database", "space_group": "P1", "cell": {"a": 5.206, "b": 5.235, "c": 5.534, "alpha": 117.46, "beta": 90.68, "gamma": 119.58}, "sites": [["Fe", "1a", 0, 0, 0], ["Ga", "1a", 0.2179, 0.4335, 0.646], ["Ga", "1a", 0.7183, 0.434, 0.1422], ["Sn", "1a", 0.5071, 0.0093, 0.5121], ["O", "1a", 0.0981, 0.5226, 0.3339], ["O", "1a", 0.3316, 0.2448, 0.8248], ["O", "1a", 0.4238, 0.2351, 0.3245], ["O", "1a", 0.587, 0.9036, 0.8245], ["O", "1a", 0.8157, 0.9068, 0.3322], ["O", "1a", 0.9201, 0.498, 0.8244]]}}, "notes_on_the_results": {"notes": ["Another state ties with parallel spins, which are shown by convention.", "The lowest orders that were compared lie within 1 meV per magnetic atom of each other, so in this method the crystal would order only below about 10 K, if at all, unless other pairs of spins couple more strongly.", "Through its 6 O, Fe shares a face with 1 Ga, edges with 3 Ga, and corners with 3 Ga and 6 Sn. Through its 6 O, Ga1 shares a face with 1 Fe, edges with 3 Sn, and corners with 3 Fe and 6 Ga (Ga–O–Ga 134 to 140°). Through its 6 O, Ga2 shares a face with 1 Sn, edges with 3 Fe, and corners with 6 Ga (Ga–O–Ga 134 to 140°) and 3 Sn. Through its 6 O, Sn shares a face with 1 Ga, edges with 3 Ga, and corners with 6 Fe and 3 Ga.", "The formation energy is relative to Fe's fitted energy, α-Ga, grey Sn and O₂'s fitted energy.", "The magnetic order is undecided, since the lowest states are too close to rank with confidence.", "The gap depends on the order: in r²SCAN+U and on the same k-points, another state, with opposed spins and no net moment, has a gap that is 0.07 eV wider.", "Occupations of the d shells' natural orbitals, out of 1 for each spin, with U = 2.5 eV on Fe: Fe, majority 1.00 × 3, 0.99 × 2 and minority 0.98, 0.12, 0.08, 0.03 × 2.", "The electrons with a U may settle in several states, and this is the lowest that a search found in this cell.", "The band gap runs from the top of the valence bands at a point near k = (0.03, −0.19, 0.56) in the minority spin to the bottom of the conduction bands at Γ in the other. The least direct gap within one spin lies at Γ. Here k is in the reciprocal axes of the conventional cell."]}, "run_times": {"relaxation_and_ground_state": ["The learned potential PET-OMat, first guess at the structure, which DFT may not use (10 atoms): 12 s on 4 vCPUs (AMD EPYC).", "r²SCAN+U single point, 6 runs (10 atoms): from 14 s (48 k-points, spin-polarised, light settings) to 54 s (100 k-points, spin-polarised) on 4 vCPUs (AMD EPYC), summing to 2.8 min.", "r²SCAN+U single point, 14 runs (spin-polarised): from 19 s (10 atoms, 210 k-points, light settings) to 41 s (10 atoms, 384 k-points) on 16 vCPUs (AMD EPYC), summing to 5.8 min.", "r²SCAN+U search for the lowest filling of the orbitals, 2 runs (10 atoms, 3×3×3 k-mesh, spin-polarised, light settings): 30 to 33 s each on 4 vCPUs (AMD EPYC).", "r²SCAN+U relaxation, 4 runs (spin-polarised): from 47 s (10 atoms, 384 k-points, 2 steps) to 86 s (20 atoms, 192 k-points, 2 steps) on 16 vCPUs (AMD EPYC), summing to 4.5 min.", "r²SCAN+U single point with band energies, 2 runs (10 atoms, 384 k-points, spin-polarised): 29 s (bands at 22 k-points) and 50 s (bands at 656 k-points) on 16 vCPUs (AMD EPYC).", "r²SCAN+U single point with band energies (10 atoms, 5×5×5 k-mesh, bands at 18 k-points, spin-polarised): 33 s on 4 vCPUs (AMD EPYC).", "r²SCAN+U+SOC single point with band energies (10 atoms, 5×5×5 k-mesh, bands at 18 k-points): 74 s on 16 vCPUs (AMD EPYC).", "Together these used 3.7 vCPU-hours."]}}